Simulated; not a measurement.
{"formula": "CaSi(BO3)2", "space_group": "R-3", "property": "point defect", "of": {"defect": "P on Si's site"}, "method": {"name": "HSE06 supercell at one k-point, with the atoms held where r²SCAN left them after a search in PBEsol, and corrected for its size", "program": "VASP 6.6.1, with our DFT code for the band gap and the permittivities, and pydefect 0.10.1 for the correction"}, "notes": ["Charges from +1 to −1 were calculated, in a supercell of 110 atoms whose images lie 10.6 Å apart. There, at one mean-value k-point, away from Γ, VASP relaxed ten defect structures with PBEsol, and then, with r²SCAN, the best at each charge that the defect held. A relaxation stops, often at its first step in the second functional, once it is predicted to gain under 4 meV more in the first or 8 meV in the second, and that gain is counted. One that runs out of steps may have up to 50 meV left. The size correction (after Kumagai and Oba) uses a static permittivity of 7.3 to 9.0 by axis.", "Only the nearest neighbours are listed, so longer bonds may be left out.", "The remaining notes are on the crystal's structure and ground state.", "The gap in r²SCAN is typically 20 to 30% too narrow, by our tests."], "caution": "Some of these results are doubtful; see the notes after them.", "structure": {"cell": {"a": 4.616, "c": 15.314}, "sites": [["Ca", "3a", 0, 0, 0], ["Si", "3b", 0, 0, 0.5], ["B", "6c", 0, 0, 0.2307], ["O", "18f", 0.0102, 0.4048, 0.9016]], "relaxed_in": "r²SCAN", "starting_structure": "a calculated one from the Open Quantum Materials Database"}, "values": {"host_band_gap_eV": 7.85, "stable_charges": [1, -1], "transition_levels": [{"charges": "+1/-1", "above_valence_band_eV": 5.39, "below_conduction_band_eV": 2.46}]}, "ground_state": {"method": "r²SCAN", "program": "our DFT code", "energy_above_hull_meV_per_atom": 68, "magnetic_order": "none"}, "notes_on_the_results": {"notes": ["VASP then ran HSE06 on three of the defect's structures and on the perfect cell, with the atoms held. Those are the states that were stable in r²SCAN or might become so, and the hybrid hasn't tested any other charge. The valence-band top is the perfect cell's highest level, moved by r²SCAN's step from its k-point to the true top, and the gap of 7.9 eV is HSE06's by our DFT code.", "As the Fermi level rises through the gap, the defect's charge goes from +1 to −1. (+1/−1) lies 5.39 eV above the valence-band top and 2.46 eV below the conduction-band bottom. It takes more than one electron at once (negative U), and there the charge 0 lies 0.92 eV higher.", "Counting from the valence-band top, the study from r²SCAN's energies, in the same gap, has (+1/−1) at 5.35 eV.", "At a charge of +1, it has 6 O at 1.71 Å, where Si had 6 O at 1.79 Å. At a charge of −1, it has 3 O at 1.71 to 1.73 Å, where Si had 6 O at 1.79 Å (of which 3 O are now 2.40 to 2.45 Å away), and 2 O atoms have moved 0.7 to 0.8 Å away from the defect's site.", "HSE06 often makes so wide a gap too narrow, by a few tenths of an eV or, in the widest, by over 2 eV, so levels may lie further from one edge or both than is given, and one just inside the true gap may be missed."], "on_the_method": {"known_error": "Twenty donors' levels were 0.13 eV from measured ones on average, but the eight deeper than 0.1 eV were 0.3 off and the worst 1.2."}}, "run_times": {"this_property": ["Our DFT code, r²SCAN single point (10 atoms, 100 k-points): 5 s on 4 vCPUs (AMD EPYC).", "Our DFT code, HSE06 single point with band energies (10 atoms, 4×4×4 k-mesh, bands at 2 k-points): 29 s on 16 vCPUs (AMD EPYC).", "Our DFT code, r²SCAN single point with band energies (10 atoms, 200 k-points, bands at 4 k-points): 9 s on 4 vCPUs (AMD EPYC).", "Our DFT code, r²SCAN DFPT Γ-point phonons, permittivity and Born charges with their ground state (10 atoms, 100 k-points, further k-points of its own for the field's response): 13 s on 16 vCPUs (AMD EPYC).", "pydefect, finite-size charge corrections, 11 runs: 2 to 3 s each on 4 vCPUs, summing to 25 s.", "Its runs, timed or not, include those on the perfect crystal, and the semilocal search for the defect's structures."]}}